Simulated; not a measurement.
{"formula": "Ca(BF4)2", "space_group": "R-3", "property": "effective masses", "method": {"name": "r²SCAN+rVV10 without spin–orbit coupling or phonons, as the bare bands' conductivity masses, averaged over each edge's carriers at 300 K", "program": "The DFT code and BoltzTraP2 26.3.1"}, "notes": ["A carrier's mass is the harmonic mean over directions.", "The distance to the next band is the least at one k-point, among the states within 0.1 eV of the edge.", "The remaining notes are on the crystal's structure and ground state.", "The gap of a halide in r²SCAN+rVV10 is typically 25 to 35% too narrow, by our tests."], "caution": "Some of these results are doubtful; see the notes after them.", "values": {"electron_mass_mₑ": 3.9, "electron_masses_by_direction_mₑ": {"in the ab plane": 4.6, "along c": 2.9}, "electron_density_of_states_mass_mₑ": 6.0, "effective_density_of_conduction_states_at_300_K_per_cm3": 3.7e+20, "conduction_bottom_at": "Γ", "distance_to_the_next_conduction_band_eV": 0.0, "hole_mass_mₑ": 14, "hole_masses_by_direction_mₑ": {"in the ab plane": 13, "along c": 17}, "hole_density_of_states_mass_mₑ": 18, "effective_density_of_valence_states_at_300_K_per_cm3": 1.8e+21, "valence_top_at": "Γ", "distance_to_the_next_valence_band_eV": 0.08}, "structure": {"cell": {"a": 6.226, "c": 10.887}, "sites": [["Ca", "3a", 0, 0, 0], ["B", "6c", 0, 0, 0.3424], ["F", "6c", 0, 0, 0.2122], ["F", "18f", 0.0742, 0.2388, 0.6151]], "relaxed_in": "r²SCAN+rVV10", "starting_structure": "a calculated one from the Alexandria database"}, "ground_state": {"method": "r²SCAN+rVV10", "program": "dft", "energy_above_hull_meV_per_atom": 22, "magnetic_order": "none"}, "notes_on_the_results": {"notes": ["The remaining notes are on the crystal's structure and ground state.", "The crystal's relaxation began in space group P-1 with 11 atoms in the primitive cell, and ended within 0.03 Å of the higher symmetry of space group R-3.", "The crystal's strongest bonds, judged by their lengths, formed layers before its relaxation, and now form a three-dimensional network.", "The crystal lies 22 meV per atom above another structure of this formula, in space group Pbca."], "on_the_method": {"known_error": "We have no test on bands as narrow as its electrons' and holes', whose masses depend strongly on the functional, and whose real carriers often hop as small polarons."}}, "run_times": {"this_property": ["r²SCAN+rVV10 single point with band energies, 5 runs (11 atoms, 80 k-points): from 5 s (bands at 293 k-points) to 11 s (bands at 320 k-points) on 16 vCPUs, summing to 36 s.", "BoltzTraP2, band interpolation and Boltzmann transport (11 atoms, 8 bands, 779 irreducible k-points): 20 s on 4 vCPUs (Intel Xeon).", "Together these used 11 vCPU-minutes."]}}